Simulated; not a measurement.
{"series": "Splitting the dimer of M(triaz), in the gas", "what_changes": "the central atom, M", "about": "These values are gathered from the members' own records, and the series may have further members that aren't given here. A pair of members is compared in the methods that have both. The methods disagree on it if two put it in opposite orders, each by more than any stated margin, and it's otherwise too close to tell if one is within that margin. Signs are counted likewise. A percentage is null where the mean size is within the margin. Agreement between methods doesn't show that they're right.", "quantities": [{"quantity": "the reaction's enthalpy at 298 K, in kJ/mol", "methods_and_checks": ["Single points, in Gaussian bases, on PBE0-D3(BJ) structures, with shared vibrational and spin–orbit terms. CCSD(T) is in a triple-zeta basis, with MP2's correction to quadruple zeta. A member may never have been made. The check that follows covers only the members that are marked as within it. On 20 measured enthalpies of splitting dimers (halides of Li, Na, K, Al, Ga, In, Sn and Fe, and Al2Me6), ωB97M-V is off by a mean of 5 kJ/mol (3.1%), and passes the marks that were set beforehand."], "members": [{"member": "Cu(triaz)", "note": "The dimer is bridged by 2 triaz. Without the double hybrid the functionals' values of the reaction energy still span 62 kJ/mol, and no CCSD(T) decides between them.", "ωB97M-V": 402.5, "PBE0-D3(BJ)": 417.2, "r²SCAN-D4": 464.4, "ωB97M(2)": 454.9}, {"member": "Au(triaz)", "note": "The dimer is bridged by 2 triaz.", "ωB97M-V": 440.6, "PBE0-D3(BJ)": 435.1, "r²SCAN-D4": 432.1, "ωB97M(2)": 471.5}], "agreement": {"margin": 4.0, "all methods": {"on_each_member's_sign": {"agree": 2, "disagree": 0}, "on_each_pair's_order": {"agree": 0, "disagree": 1}}, "PBE0-D3(BJ) against ωB97M-V": {"on_each_member's_sign": {"agree": 2, "disagree": 0}, "on_each_pair's_order": {"agree": 1, "disagree": 0}, "mean_difference": 4.6, "mean_absolute_difference_as_percent_of_the_mean_size": 2.4, "mean_absolute_difference_in_changes_between_members_as_percent_of_their_mean_size": 53.0}, "r²SCAN-D4 against ωB97M-V": {"on_each_member's_sign": {"agree": 2, "disagree": 0}, "on_each_pair's_order": {"agree": 0, "disagree": 1}, "mean_difference": 26.7, "mean_absolute_difference_as_percent_of_the_mean_size": 8.4, "mean_absolute_difference_in_changes_between_members_as_percent_of_their_mean_size": 184.8}, "ωB97M(2) against ωB97M-V": {"on_each_member's_sign": {"agree": 2, "disagree": 0}, "on_each_pair's_order": {"agree": 1, "disagree": 0}, "mean_difference": 41.6, "mean_absolute_difference_as_percent_of_the_mean_size": 9.9, "mean_absolute_difference_in_changes_between_members_as_percent_of_their_mean_size": 56.4}}}]}